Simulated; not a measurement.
{"formula": "C2H4N8O6", "space_group": "P-1", "property": "orbital make-up of the electronic states", "method": {"name": "r²SCAN+rVV10, with Löwdin's projections of the states", "program": "our DFT code", "known_error": "In our tests on 61 crystals, our DFT code and VASP agreed within 0.05 eV on a centre and 1 point on a share nine times in ten, but another choice of orbitals often changes a share by 10 to 60% of itself, and typically moves a centre by 0.1 eV, or by 0.3 for an early metal's d and 0.7 for a metal's p."}, "notes": ["Our DFT code projects the states on free atoms' orbitals, made orthogonal by Löwdin's method, and our own script averages over energy, so counts and shares are approximate.", "A shell's centre is the mean energy of the middle 80% of its filled states, over all its element's atoms, and its marks are the means around their 10% and 90% points. Its count includes its share of the bonds, so a formally empty shell has one too.", "Energies are from the valence-band top, and states are counted down to −12 eV. A shell may have gaps between its marks, so its centre is a mean and needn't be a level. Weight in a distant band can pull a mark far out, and the centre too.", "The shares of the highest filled and the lowest empty state are means over any states that are degenerate with them. Those within 0.3 eV can differ, since a flatter band nearby can outweigh that state.", "The rest of the states lies in shells that aren't named, such as most elements' outer s, or in no orbital, as between the atoms.", "The remaining notes are on the crystal's structure and ground state.", "In a crystal of molecules, the gap in r²SCAN+rVV10 was typically 35 to 45% narrower than by G₀W₀ in our tests."], "caution": "Some of these results are doubtful; see the notes after them.", "structure": {"cell": {"a": 6.906, "b": 7.288, "c": 8.984, "alpha": 103.6, "beta": 92.27, "gamma": 109.36}, "sites": [["C", "2i", 0.0272, 0.0447, 0.2178], ["C", "2i", 0.1861, 0.2223, 0.3211], ["H", "2i", 0.2363, 0.7371, 0.0878], ["H", "2i", 0.2479, 0.544, 0.9475], ["H", "2i", 0.2558, 0.7655, 0.9109], ["H", "2i", 0.4612, 0.7545, 0.0153], ["O", "2i", 0.0551, 0.8025, 0.4992], ["O", "2i", 0.122, 0.4658, 0.2233], ["O", "2i", 0.208, 0.4779, 0.5442], ["O", "2i", 0.4078, 0.1857, 0.5077], ["O", "2i", 0.4358, 0.4642, 0.2239], ["O", "2i", 0.461, 0.1113, 0.2675], ["N", "2i", 0.032, 0.8581, 0.1917], ["N", "2i", 0.103, 0.3079, 0.4716], ["N", "2i", 0.1487, 0.9524, 0.8467], ["N", "2i", 0.1479, 0.2571, 0.8919], ["N", "2i", 0.2585, 0.4031, 0.2491], ["N", "2i", 0.2553, 0.1442, 0.9152], ["N", "2i", 0.3012, 0.6996, 0.9895], ["N", "2i", 0.3713, 0.1687, 0.3715]], "relaxed_in": "r²SCAN+rVV10", "starting_structure": "a measured one from the Crystallography Open Database"}, "values": {"filled_shells": {"C 2p": {"electrons_per_atom": 2.3, "centre_eV": -5.55, "lower_mark_eV": -10.8, "upper_mark_eV": -0.3}, "H 1s": {"electrons_per_atom": 0.5, "centre_eV": -6.11, "lower_mark_eV": -6.9, "upper_mark_eV": -5.4}, "O 2p": {"electrons_per_atom": 4.3, "centre_eV": -3.18, "lower_mark_eV": -7.9, "upper_mark_eV": -0.7}, "N 2p": {"electrons_per_atom": 2.9, "centre_eV": -4.67, "lower_mark_eV": -9.0, "upper_mark_eV": -0.3}}, "shares_within_0.3_eV_of_the_valence_band_top_percent": {"N 2p": 60, "O 2p": 17, "C 2p": 13, "the rest": 9}, "shares_within_0.3_eV_of_the_conduction_band_bottom_percent": {"O 2p": 55, "N 2p": 38, "C 2p": 2, "the rest": 5}, "shares_of_the_highest_filled_state_percent": {"N 2p": 52, "C 2p": 24, "O 2p": 21, "the rest": 3}, "shares_of_the_lowest_empty_state_percent": {"O 2p": 55, "N 2p": 39, "C 2p": 1, "the rest": 5}}, "ground_state": {"method": "r²SCAN+rVV10", "program": "our DFT code", "energy_above_hull_meV_per_atom": 665, "magnetic_order": "none"}, "notes_on_the_results": {"notes": ["What a shell has below the lowest energy that is counted, as in the 2s bands of N, O and F, is left out, so its count can be short. That limit may run through a band here, so the marks and centres of C 2p may depend on it."]}, "run_times": {"this_property": ["Our DFT code, r²SCAN+rVV10 single point with density of states (40 atoms, 48 k-points, 567-point k-mesh for the density of states): 89 s on 16 vCPUs (AMD EPYC)."]}}